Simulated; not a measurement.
{"material": "amorphous Ba₀.₈Y₀.₂O₁.₁ on GaN", "family": "amorphous insulators on GaN and silicon carbide", "design": {"channel": "GaN", "host": "Ba", "guest": "Y", "share": 0.2, "nitrogen": 0}, "what": "one cell of amorphous Ba₀.₈Y₀.₂O₁.₁", "formula": "Ba32Y8O44", "method": "Quenched from the melt with the learned potential PET-MAD, which also gave the vibrations, and relaxed with its cell in r²SCAN (our DFT code). The gap with vibrations is from one snapshot, so its difference from the gap at rest is noisy. A gap is at Γ. It passes over one filled level for every 20 anions, and up to as many empty ones that are spread over fewer than ten atoms. Our DFT code is version 0.2.0, and VASP is version 6.6.1, in our patched build r10. PET-MAD gives forces in two ways, as the gradient of its energy and by a quicker direct prediction, which needn't agree with it. This cell was quenched with the gradient, and the glasses in the method's own check against measurements with the direct forces. The optical permittivity is from r²SCAN in VASP.", "check_against_measurements": {"summary": "Barriers for holes were compared with 18 photoemission values from three groups, mostly of simple oxides on GaN. A change of insulator within one group's values was 0.63 eV off, against 1.03 eV for predicting no change, but among the metal oxides alone it was hardly better than predicting no change. Barriers for electrons failed the same check (1.6 eV off, no better than no change), and oxynitrides, the interface's own dipole and the other properties are unchecked.", "properties": {"barrier for holes": {"bar": "missed, with an error in a change of 0.63 eV, where 0.5 was allowed and predicting no change gives 1.03", "least_change_taken_as_resolved": "0.65 eV"}}, "failed": {"barrier for electrons": "an error in a change of 1.63 eV, against a bar of 0.50 and 1.60 for predicting no change"}}, "known_limit": "Against 12 measured cases on GaN and SiC, ten of this method's conduction edges were within about 0.8 eV, as often high as low. MgO's was about 3 eV too low, and that of an oxide of Al and Ti 1.5 eV too high. So a change in the barrier for electrons between insulators was no better than predicting none.", "caveats": ["By our own rule, a cell is partly crystallised if its cations' strongest Bragg peak is over half a perfect crystal's. Glassy ones have 0.15 to 0.4 of it, and some lie between.", "The hybrid's gaps of these glasses can miss those of real films by about 2 eV either way. Silica's is 9.9 eV against a measured 8.9 (Afanas'ev and Stesmans, 2000), and MgO's barriers on GaN are 2.3 eV for holes and 0.1 for electrons, against a measured 1.2 and 2.8 (Supardan and colleagues, 2019)."], "quench_ps": 13.8, "partly_crystallised": false, "density_g_cm3": 5.069, "optical_permittivity_zz": 3.591, "gap_ev": {"r2scan": 2.598, "hse06": 3.456, "dielectric_dependent_pbe0": 4.406, "dielectric_dependent_pbe0_with_vibrations": 4.312}, "cations": {"Ba": {"anions_around": 4.719, "median_bond_angstrom": 2.649}, "Y": {"anions_around": 4.75, "median_bond_angstrom": 2.225}}, "largest_force_left_ev_angstrom": 0.049, "structure_from_learned_potential": {"lattice_angstrom": [[12.37, 0.0, 0.0], [0.0, 12.37, 0.0], [0.0, 0.0, 12.37]], "sites_fractional": [["Ba", 0.0209, 0.043, 0.4649], ["O", 0.538, 0.6589, 0.7502], ["Ba", 0.3593, 0.8892, 0.4264], ["O", 0.4856, 0.0472, 0.3172], ["Y", 0.81, 0.2327, 0.5079], ["Ba", 0.1398, 0.6691, 0.9226], ["Y", 0.5957, 0.6292, 0.2376], ["Ba", 0.1988, 0.4217, 0.0788], ["O", 0.5352, 0.482, 0.1536], ["O", 0.2965, 0.7789, 0.5967], ["O", 0.8307, 0.0642, 0.5446], ["O", 0.5756, 0.3967, 0.8934], ["O", 0.8882, 0.1518, 0.8622], ["O", 0.5362, 0.9311, 0.5452], ["Ba", 0.8064, 0.5086, 0.4411], ["Ba", 0.7115, 0.4267, 0.0399], ["O", 0.9483, 0.2347, 0.3992], ["Ba", 0.8829, 0.6269, 0.9963], ["Ba", 0.9241, 0.3669, 0.7867], ["Y", 0.8846, 0.6586, 0.7213], ["O", 0.1752, 0.4585, 0.2784], ["O", 0.232, 0.4754, 0.5376], ["O", 0.7259, 0.2509, 0.1331], ["Y", 0.3719, 0.7255, 0.7461], ["O", 0.7724, 0.6556, 0.5867], ["Ba", 0.5752, 0.7065, 0.5111], ["O", 0.273, 0.6196, 0.0739], ["O", 0.957, 0.6451, 0.3944], ["O", 0.7564, 0.6084, 0.1556], ["Ba", 0.6429, 0.7919, 0.879], ["O", 0.2302, 0.8128, 0.8205], ["Ba", 0.8873, 0.1442, 0.2082], ["Ba", 0.5446, 0.9393, 0.1456], ["O", 0.6738, 0.9808, 0.7949], ["O", 0.8041, 0.5415, 0.8243], ["Ba", 0.942, 0.9401, 0.9712], ["Y", 0.1877, 0.482, 0.7059], ["O", 0.7594, 0.9616, 0.071], ["Ba", 0.8625, 0.9942, 0.7258], ["Ba", 0.2422, 0.1765, 0.6666], ["Ba", 0.4378, 0.2466, 0.8971], ["O", 0.9214, 0.9512, 0.3163], ["O", 0.4411, 0.6947, 0.3254], ["Ba", 0.4612, 0.1686, 0.4802], ["Ba", 0.6391, 0.48, 0.7176], ["Ba", 0.0576, 0.612, 0.2228], ["O", 0.1636, 0.042, 0.7889], ["Ba", 0.37, 0.4967, 0.3692], ["Ba", 0.1104, 0.9093, 0.2107], ["O", 0.2025, 0.7437, 0.3065], ["O", 0.3172, 0.9106, 0.1473], ["O", 0.0208, 0.4844, 0.0014], ["Ba", 0.3323, 0.1342, 0.1802], ["O", 0.8118, 0.3711, 0.6122], ["Ba", 0.8177, 0.8114, 0.1985], ["Ba", 0.8694, 0.8028, 0.4719], ["Y", 0.1746, 0.9005, 0.6745], ["Ba", 0.1486, 0.3286, 0.4114], ["Ba", 0.6982, 0.1256, 0.9604], ["Ba", 0.6706, 0.9958, 0.4073], ["Ba", 0.455, 0.5642, 0.9753], ["O", 0.0143, 0.7805, 0.0822], ["O", 0.4374, 0.1398, 0.7119], ["Ba", 0.1413, 0.6665, 0.4944], ["O", 0.2226, 0.0167, 0.5371], ["Ba", 0.5781, 0.3061, 0.2611], ["O", 0.2972, 0.5716, 0.8106], ["Ba", 0.3143, 0.9638, 0.9351], ["O", 0.0492, 0.073, 0.0983], ["O", 0.0195, 0.8575, 0.6076], ["O", 0.4546, 0.872, 0.8158], ["O", 0.0431, 0.5795, 0.7108], ["Ba", 0.0901, 0.1862, 0.9292], ["O", 0.3547, 0.2789, 0.3529], ["O", 0.6581, 0.2191, 0.4305], ["O", 0.6786, 0.7888, 0.3454], ["Y", 0.3414, 0.7372, 0.1843], ["O", 0.4835, 0.0921, 0.0248], ["O", 0.5121, 0.7315, 0.0967], ["Y", 0.5254, 0.9889, 0.709], ["O", 0.2742, 0.2425, 0.0164], ["O", 0.8638, 0.7864, 0.8378], ["O", 0.1308, 0.3277, 0.7554], ["O", 0.6072, 0.5281, 0.3921]]}, "structure_after_r2scan": {"lattice_angstrom": [[12.027, -0.155, -0.05], [-0.155, 12.604, -0.464], [-0.05, -0.464, 12.574]], "sites_fractional": [["Ba", 0.0162, 0.053, 0.4623], ["O", 0.5395, 0.6688, 0.7287], ["Ba", 0.3521, 0.8797, 0.4358], ["O", 0.4705, 0.0239, 0.3292], ["Y", 0.8032, 0.2339, 0.5093], ["Ba", 0.1436, 0.6619, 0.9264], ["Y", 0.604, 0.6315, 0.2442], ["Ba", 0.1822, 0.4258, 0.0834], ["O", 0.5425, 0.4785, 0.1538], ["O", 0.2894, 0.7716, 0.6014], ["O", 0.8312, 0.0743, 0.5512], ["O", 0.5924, 0.4069, 0.8951], ["O", 0.8934, 0.1238, 0.8924], ["O", 0.5356, 0.923, 0.5507], ["Ba", 0.8079, 0.5036, 0.4524], ["Ba", 0.7321, 0.4265, 0.0498], ["O", 0.9451, 0.2323, 0.401], ["Ba", 0.8674, 0.6455, 0.984], ["Ba", 0.9312, 0.4034, 0.7857], ["Y", 0.9059, 0.6823, 0.7082], ["O", 0.1677, 0.4733, 0.2833], ["O", 0.2458, 0.4694, 0.5349], ["O", 0.7388, 0.2578, 0.1396], ["Y", 0.3682, 0.7265, 0.7462], ["O", 0.7816, 0.6675, 0.5808], ["Ba", 0.5783, 0.7072, 0.5188], ["O", 0.2728, 0.6057, 0.0756], ["O", 0.9632, 0.6255, 0.3991], ["O", 0.7681, 0.6138, 0.1585], ["Ba", 0.6487, 0.7992, 0.8592], ["O", 0.2177, 0.808, 0.8228], ["Ba", 0.8941, 0.141, 0.2028], ["Ba", 0.5267, 0.9421, 0.1463], ["O", 0.6735, 0.9842, 0.7917], ["O", 0.8098, 0.5684, 0.8049], ["Ba", 0.965, 0.9424, 0.9658], ["Y", 0.1994, 0.4795, 0.7003], ["O", 0.7676, 0.9738, 0.076], ["Ba", 0.8669, 0.996, 0.7261], ["Ba", 0.2329, 0.1609, 0.6761], ["Ba", 0.4506, 0.2504, 0.9062], ["O", 0.9233, 0.9542, 0.3132], ["O", 0.4339, 0.6842, 0.3308], ["Ba", 0.4495, 0.1676, 0.4688], ["Ba", 0.6408, 0.486, 0.7189], ["Ba", 0.0329, 0.614, 0.2147], ["O", 0.1411, 0.0323, 0.7937], ["Ba", 0.3851, 0.4878, 0.3602], ["Ba", 0.1186, 0.9109, 0.2092], ["O", 0.1947, 0.7547, 0.3007], ["O", 0.3164, 0.8883, 0.1268], ["O", 0.9973, 0.492, 0.9958], ["Ba", 0.3095, 0.1476, 0.1645], ["O", 0.805, 0.3741, 0.615], ["Ba", 0.8067, 0.8261, 0.189], ["Ba", 0.88, 0.7923, 0.4553], ["Y", 0.1616, 0.8846, 0.6784], ["Ba", 0.1457, 0.3356, 0.4009], ["Ba", 0.6991, 0.1176, 0.9698], ["Ba", 0.6663, 0.9866, 0.4149], ["Ba", 0.4638, 0.5583, 0.9824], ["O", 0.007, 0.783, 0.0854], ["O", 0.4317, 0.1382, 0.7204], ["Ba", 0.1593, 0.6461, 0.4717], ["O", 0.2049, 0.9965, 0.5479], ["Ba", 0.5869, 0.3136, 0.2617], ["O", 0.3053, 0.5758, 0.8114], ["Ba", 0.3051, 0.9647, 0.9356], ["O", 0.0887, 0.0906, 0.1062], ["O", 0.0012, 0.8213, 0.6267], ["O", 0.45, 0.8773, 0.8142], ["O", 0.0496, 0.5701, 0.7179], ["Ba", 0.0854, 0.1959, 0.9253], ["O", 0.3498, 0.2734, 0.3375], ["O", 0.6493, 0.2118, 0.4264], ["O", 0.685, 0.7834, 0.3496], ["Y", 0.3406, 0.7277, 0.1877], ["O", 0.4733, 0.0955, 0.0324], ["O", 0.5185, 0.7251, 0.1137], ["Y", 0.5193, 0.9901, 0.7105], ["O", 0.2779, 0.2634, 0.0112], ["O", 0.8686, 0.8007, 0.838], ["O", 0.1354, 0.3312, 0.7493], ["O", 0.6097, 0.5237, 0.3864]]}, "run_times": ["r²SCAN and HSE06 on the channel's crystal in our DFT code (4 atoms): 11 s on 16 vCPUs (Intel Xeon).", "melt and quench of the insulator on the channel with PET-MAD, 10 runs (282 atoms): 935 to 1,796 s each on 16 vCPUs (AMD EPYC, Intel Xeon).", "r²SCAN relaxation of the stack in our DFT code, 10 runs (372 atoms): 709 to 2,861 s each on 16 vCPUs (Intel Xeon).", "melt, quench and vibrations of the glass with PET-MAD, on its energy's gradient, 6 runs (84 atoms): 2,294 to 2,409 s each on 4 vCPUs (AMD EPYC).", "r²SCAN relaxation of the glass in our DFT code, 6 runs (84 atoms): 245 to 556 s each on 16 vCPUs (AMD EPYC, Intel Xeon).", "levels of the glass in our DFT code, once with HSE06 and twice with dielectric-dependent PBE0, 6 runs (84 atoms): 212 to 540 s each on 16 vCPUs (AMD EPYC)."]}